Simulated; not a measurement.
{"formula": "Pd5Pt2In2", "space_group": "C2/m", "property": "plasma frequency and Fermi velocity", "method": {"name": "r²SCAN", "program": "The DFT code and BoltzTraP2 26.3.1", "known_error": "In our tests on 28 metals, its plasma frequencies missed the measured ones by 13% in the median and were mostly too high, most of all in the magnets Fe and FeSn, at 1.7 and 2.6 times the measured."}, "notes": ["BoltzTraP2 interpolated the bands from 3033 irreducible k-points. The sums over the Fermi surface are at 300 K, without spin–orbit coupling. The plasma frequency is Drude's, unscreened. All electrons are taken to have one mean free path λ, which isn't calculated. Correlations that make electrons heavier are left out."], "structure": {"cell": {"a": 11.424, "b": 4.08, "c": 6.473, "beta": 107.29}, "sites": [["Pd", "2a", 0, 0, 0], ["Pd", "4i", 0.114, 0, 0.6629], ["Pd", "4i", 0.4407, 0, 0.6599], ["Pt", "4i", 0.3384, 0, 0.0057], ["In", "4i", 0.2178, 0, 0.311]], "relaxed_in": "r²SCAN", "starting_structure": "a calculated one from the Alexandria database"}, "values": {"plasma_frequency_eV": 5.32, "rms_fermi_velocity_1e5_m_per_s": 6.15, "resistivity_times_mean_free_path_1e-16_ohm_m2": 11.3, "lowest_plasma_frequency_eV": 4.49, "highest_plasma_frequency_eV": 5.76, "resistivity_times_mean_free_path_along_best_axis_1e-16_ohm_m2": 9.85, "resistivity_times_mean_free_path_along_worst_axis_1e-16_ohm_m2": 15.4}, "ground_state": {"method": "r²SCAN", "program": "dft", "energy_above_hull_meV_per_atom": 74, "magnetic_order": "none"}, "notes_on_the_results": {"notes": ["The plasma frequency is 5.76 eV at 6° from a, 5.63 along b and 4.49 at 6° from the normal to the ab plane, with a root mean square of 5.32. On their own k-mesh, these sums have 0.46 states per eV and atom at the Fermi level.", "The resistivity times λ is 9.85 × 10⁻¹⁶ Ω m² at 7° from the normal to the bc plane, 10.1 along b and 15.4 at 7° from c, with a harmonic mean of 11.3."]}, "run_times": {"this_property": ["r²SCAN single point with band energies, 9 runs (9 atoms, 300 k-points): from 9 s (bands at 144 k-points) to 43 s (bands at 320 k-points) on 16 vCPUs, summing to 3.5 min.", "BoltzTraP2, band interpolation and Boltzmann transport, 4 runs (9 atoms, 7 bands): from 9 s (144 irreducible k-points) to 62 s (3,033 irreducible k-points) on 4 vCPUs (AMD EPYC), summing to 92 s.", "Together these used 63 vCPU-minutes."]}}